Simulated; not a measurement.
{"material": "amorphous SiO₂/largely crystalline HfO₂ with an oxide layer of 75% Ta and 25% Pm", "family": "dipole layers between amorphous silica and largely crystalline hafnia", "design": {"dopant": "Pm", "codopant": "Ta", "share": 75}, "added_cations_1e14_per_cm2": {"Pm": 1.81, "Ta": 5.44}, "method": "Learned potentials made this structure. NEP89 quenched the two films, and PET-MAD relaxed them, and then, with every mass set to 25 u, melted the middle of the stack at 5000 K, held it at 3200 K for 4.5 ps, cooled it to 1400 K in 9 ps and then to 100 K, and relaxed it. r²SCAN in our DFT code at 500 eV (PAW, Γ point, dipole correction) then relaxed it for up to 12 steps, towards 0.12 eV/Å. Atoms tagged 0 stayed where the potentials put them, and those tagged 2 moved as one body. The undoped stacks' and crystalline oxides' values were calculated beforehand in our DFT code, with the same PAW files. A threshold shift is the vacuum step of a blank, which is the same stack with a layer of HfO₂, less this stack's. The learned potential is poor for open 4f shells, so it melted La in place of Pm, and only the DFT relaxation tells the two apart. There Pm is trivalent, with its 4f electrons held in the core, so their levels are left out of the gap.", "check_against_measurements": "This method missed its check: for six elements, differences between mean shifts were 0.32 V off, where 0.25 was allowed and predicting no change gives 0.44. That supports a large change's direction, and not its size. The other quantities are unchecked. No measured shift was compared for Pm.", "limits": "There is no silicon channel, gate metal or fixed charge, and the layer was put at the interface by hand. The potentials have no explicit long-range electrostatics. PET-MAD's energies favour large dipoles more than r²SCAN's do, so it probably exaggerates differences between layers. The slab's free faces can set its gap. The melt's height is fixed by an assumed volume for each oxide, which the added thickness mostly repeats.", "note": "This is one small glass. Its step scatters from glass to glass by 0.6 to 1.2 V, depending on the layer, so only the mean of many is a prediction. A state's shares are as our DFT code divides it among the atoms, and another division would give other shares.", "caution": "Some of these results are doubtful; see the notes after them.", "zero_of_the_shifts": "The blank only adds HfO₂ to HfO₂, which should shift nothing, yet its vacuum step lies 0.26 ± 0.05 V from that of the stack with no layer, for an unknown cause. So the zero of these shifts is unsure by about that much, and those from the blank were mostly more negative than the measured ones. This layer's mean shift is negative from the blank and positive from the stack with no layer, so the calculation doesn't show which way it moves a threshold.", "threshold_shift_of_all_cells_V": {"mean": -0.23, "standard_error": 0.068, "cells": 128, "mean_from_the_stack_with_no_layer": 0.035}, "r2SCAN": {"vacuum_step_hafnia_less_silica_eV": -0.912, "slab_gap_eV": 3.904, "highest_filled_state_shares": {"O": 0.95, "Si": 0.0, "Hf": 0.04, "Ta": 0.01, "Pm": 0.0}, "lowest_empty_state_shares": {"O": 0.34, "Si": 0.01, "Hf": 0.02, "Ta": 0.59, "Pm": 0.04}, "threshold_shift_V": -0.942, "largest_force_left_eV_per_angstrom": 0.065, "dopants": {"Pm": {"effective_coordination_number": 5.42, "oxygen_bond_angstrom": 2.368, "share_of_its_oxygens_on_Si": 0.7, "share_of_its_oxygens_on_Hf": 0.0}, "Ta": {"effective_coordination_number": 5.0, "oxygen_bond_angstrom": 1.949, "share_of_its_oxygens_on_Si": 0.31, "share_of_its_oxygens_on_Hf": 0.59}}, "Si_O_Si_bridges": 40, "oxygens_on_one_Si": 16, "O_O_bonds": 0}, "structure_from_the_learned_potentials": {"cell_angstrom": [10.5, 10.5, 30.0], "elements": "O O O O O O O O O O Si O O Si O Si O Si Si Si O O Si O Si Si O O O O O O O O O Si Si Si Si O O O O Si Si Si Si O O O O O O Si O Si Si Si O Si Si O O O Si O O O O O O O Hf O O Hf O O O Hf Hf O Hf O Hf Hf Hf Hf O Hf O O Hf O O O Hf Hf Hf O O O O O O O O O O O O Hf Hf O Hf Hf O O O Hf O O Hf O O O O O Hf O O O O O O Hf O O Hf O O O O Hf Ta O Ta O O Ta O Pm O O O Ta O Ta O O O Pm O O O O Ta O O O", "tags": "00000010100110011001011100111000000101111111001101010010101110101011111111121122221111221121212211222221111222121122121111112121212212212211222211111111111111111111111111", "positions_angstrom": [[5.554, 1.892, 6.437], [6.562, 4.452, 5.929], [10.26, 9.547, 7.874], [0.335, 1.472, 8.993], [4.855, 10.169, 7.802], [3.696, 0.195, 5.461], [10.192, 7.064, 10.585], [0.95, 10.071, 5.548], [3.359, 9.16, 10.093], [6.982, 8.707, 7.902], [5.445, 3.518, 6.731], [9.888, 7.78, 13.29], [7.115, 3.365, 12.288], [2.313, 3.588, 6.365], [0.058, 5.784, 8.14], [3.458, 7.518, 9.873], [0.932, 2.735, 12.161], [0.138, 5.9, 6.526], [1.889, 1.726, 8.597], [1.42, 6.16, 16.343], [4.656, 7.613, 8.707], [3.929, 6.958, 11.314], [2.051, 1.837, 15.782], [8.131, 3.976, 9.964], [2.177, 0.62, 5.921], [10.296, 10.442, 9.203], [4.601, 5.302, 13.707], [6.239, 3.429, 15.485], [6.782, 1.354, 14.036], [8.821, 9.131, 5.844], [3.919, 3.954, 6.273], [5.776, 3.847, 8.321], [0.394, 7.495, 6.176], [2.238, 0.575, 7.529], [6.264, 9.827, 5.661], [7.687, 9.866, 10.769], [7.304, 8.705, 6.289], [2.391, 10.365, 10.682], [0.622, 6.096, 9.626], [8.319, 1.763, 16.154], [0.907, 9.843, 10.239], [8.117, 8.468, 11.494], [2.08, 6.83, 9.399], [1.401, 4.235, 11.783], [7.601, 5.665, 6.371], [6.919, 4.729, 9.125], [7.628, 1.89, 12.775], [5.43, 8.802, 14.544], [7.612, 5.646, 7.994], [2.864, 10.388, 12.229], [9.173, 5.46, 5.925], [8.781, 10.391, 9.736], [2.057, 3.175, 7.912], [10.387, 9.056, 6.332], [0.133, 0.149, 12.65], [5.102, 0.3, 6.317], [9.196, 7.26, 11.878], [5.566, 8.991, 8.667], [0.735, 4.661, 10.362], [0.166, 1.668, 13.102], [7.547, 4.637, 11.379], [7.103, 7.134, 5.834], [3.079, 7.015, 19.091], [1.957, 2.213, 5.499], [6.794, 1.944, 15.553], [1.336, 4.87, 6.015], [6.168, 9.503, 10.149], [6.47, 2.058, 19.023], [2.997, 4.458, 11.762], [1.096, 5.385, 12.918], [2.721, 1.294, 9.934], [7.383, 0.626, 11.75], [4.494, 4.401, 15.555], [1.045, 4.649, 20.501], [3.03, 9.632, 18.715], [1.238, 7.429, 23.007], [8.44, 5.806, 12.081], [8.228, 4.669, 20.859], [8.237, 6.064, 24.483], [9.988, 4.764, 24.111], [4.74, 2.18, 23.01], [4.74, 6.061, 24.479], [9.927, 5.844, 20.401], [8.27, 1.885, 20.922], [1.026, 3.445, 18.686], [8.269, 8.39, 18.912], [6.486, 10.013, 24.109], [6.49, 4.768, 24.11], [6.595, 4.493, 18.924], [6.398, 0.56, 20.41], [6.486, 8.541, 22.717], [1.2, 1.86, 20.515], [1.237, 2.179, 23.011], [1.205, 7.132, 20.82], [1.236, 8.869, 24.532], [8.235, 0.811, 24.486], [4.664, 8.355, 19.341], [10.104, 0.502, 20.348], [9.985, 10.015, 24.11], [2.988, 3.29, 22.725], [9.988, 3.291, 22.723], [8.234, 8.87, 24.529], [4.741, 3.621, 24.536], [4.626, 9.818, 20.826], [1.284, 9.812, 20.57], [4.835, 7.126, 20.946], [8.001, 7.806, 16.808], [4.734, 0.811, 24.482], [9.988, 8.54, 22.72], [2.987, 8.542, 22.72], [2.554, 5.794, 15.192], [8.237, 7.429, 23.004], [2.883, 5.561, 20.482], [4.806, 4.665, 20.591], [4.736, 7.429, 23.005], [2.989, 4.764, 24.112], [2.925, 3.734, 19.424], [1.238, 6.06, 24.48], [1.548, 7.645, 17.008], [6.533, 5.892, 20.434], [4.796, 8.677, 17.06], [10.375, 6.323, 15.637], [1.352, 8.272, 19.002], [4.481, 4.0, 17.509], [8.238, 3.622, 24.536], [8.229, 7.222, 20.808], [9.985, 6.012, 22.524], [8.034, 10.119, 17.623], [8.238, 2.178, 23.011], [4.693, 1.919, 20.871], [1.237, 3.618, 24.539], [2.98, 0.763, 22.525], [8.212, 9.92, 20.258], [2.988, 6.014, 22.525], [9.983, 0.762, 22.526], [2.995, 0.54, 20.372], [4.737, 8.869, 24.533], [6.485, 0.763, 22.525], [8.154, 3.261, 19.415], [5.734, 10.093, 18.719], [1.234, 0.81, 24.484], [6.489, 6.013, 22.522], [6.49, 3.291, 22.722], [2.986, 10.016, 24.11], [9.473, 0.5, 17.096], [9.86, 9.535, 15.64], [3.002, 5.961, 13.098], [10.422, 9.859, 18.466], [1.087, 2.002, 17.09], [4.379, 0.106, 17.3], [9.961, 7.29, 18.903], [4.781, 8.95, 12.446], [6.473, 7.4, 18.953], [2.863, 0.374, 15.982], [9.142, 2.184, 13.244], [4.867, 3.312, 19.149], [7.554, 7.328, 14.462], [6.151, 7.775, 15.908], [0.963, 1.544, 14.566], [3.095, 2.948, 15.347], [9.714, 4.402, 18.812], [1.438, 9.504, 14.064], [2.877, 7.86, 13.402], [9.598, 1.771, 18.695], [1.421, 4.935, 17.405], [6.33, 5.391, 10.514], [9.204, 7.713, 15.21], [3.81, 1.48, 18.542], [5.428, 6.166, 16.123], [5.706, 0.985, 16.333]]}, "structure_after_r2SCAN": {"cell_angstrom": [10.5, 10.5, 30.0], "elements": "O O O O O O O O O O Si O O Si O Si O Si Si Si O O Si O Si Si O O O O O O O O O Si Si Si Si O O O O Si Si Si Si O O O O O O Si O Si Si Si O Si Si O O O Si O O O O O O O Hf O O Hf O O O Hf Hf O Hf O Hf Hf Hf Hf O Hf O O Hf O O O Hf Hf Hf O O O O O O O O O O O O Hf Hf O Hf Hf O O O Hf O O Hf O O O O O Hf O O O O O O Hf O O Hf O O O O Hf Ta O Ta O O Ta O Pm O O O Ta O Ta O O O Pm O O O O Ta O O O", "tags": "00000010100110011001011100111000000101111111001101010010101110101011111111121122221111221121212211222221111222121122121111112121212212212211222211111111111111111111111111", "positions_angstrom": [[5.554, 1.892, 6.437], [6.562, 4.452, 5.929], [10.26, 9.547, 7.874], [0.335, 1.472, 8.993], [4.855, 10.169, 7.802], [3.696, 0.195, 5.461], [10.178, 7.114, 10.544], [0.95, 10.071, 5.548], [3.381, 9.194, 10.121], [6.982, 8.707, 7.902], [5.445, 3.518, 6.731], [9.917, 7.786, 13.249], [6.982, 3.449, 12.252], [2.313, 3.588, 6.365], [0.058, 5.784, 8.14], [3.456, 7.552, 9.866], [0.756, 2.819, 12.15], [0.138, 5.9, 6.526], [1.889, 1.726, 8.597], [1.185, 6.003, 16.178], [4.656, 7.613, 8.707], [3.884, 7.016, 11.338], [1.86, 1.773, 15.615], [8.11, 3.986, 9.986], [2.177, 0.62, 5.921], [10.296, 10.442, 9.203], [4.495, 5.339, 13.634], [5.987, 3.356, 15.417], [6.473, 1.365, 13.81], [8.821, 9.131, 5.844], [3.919, 3.954, 6.273], [5.776, 3.847, 8.321], [0.394, 7.495, 6.176], [2.238, 0.575, 7.529], [6.264, 9.827, 5.661], [7.663, 9.878, 10.747], [7.304, 8.705, 6.289], [2.371, 10.386, 10.675], [0.614, 6.134, 9.612], [7.956, 1.575, 15.959], [0.925, 9.818, 10.199], [8.124, 8.51, 11.499], [2.074, 6.872, 9.399], [1.314, 4.279, 11.755], [7.601, 5.665, 6.371], [6.919, 4.729, 9.125], [7.455, 1.943, 12.668], [5.562, 8.678, 14.422], [7.612, 5.646, 7.994], [2.743, 10.408, 12.247], [9.173, 5.46, 5.925], [8.772, 10.371, 9.706], [2.057, 3.175, 7.912], [10.387, 9.056, 6.332], [-0.055, 0.217, 12.446], [5.102, 0.3, 6.317], [9.192, 7.294, 11.844], [5.566, 8.991, 8.667], [0.7, 4.688, 10.313], [-0.038, 1.703, 12.998], [7.506, 4.699, 11.37], [7.103, 7.134, 5.834], [2.77, 6.919, 18.818], [1.957, 2.213, 5.499], [6.453, 1.846, 15.359], [1.336, 4.87, 6.015], [6.14, 9.469, 10.161], [6.173, 1.942, 18.787], [2.912, 4.462, 11.756], [1.006, 5.493, 12.814], [2.719, 1.31, 9.939], [7.33, 0.707, 11.611], [4.272, 4.366, 15.425], [0.805, 4.547, 20.361], [2.706, 9.527, 18.456], [0.93, 7.327, 22.772], [8.434, 5.844, 12.048], [7.92, 4.551, 20.61], [7.93, 5.961, 24.247], [9.681, 4.662, 23.876], [4.433, 2.078, 22.774], [4.433, 5.958, 24.244], [9.663, 5.65, 20.209], [7.981, 1.788, 20.68], [0.835, 3.319, 18.523], [8.076, 8.229, 18.763], [6.179, 9.91, 23.874], [6.183, 4.665, 23.874], [6.319, 4.386, 18.682], [6.072, 0.451, 20.18], [6.179, 8.438, 22.482], [0.863, 1.748, 20.25], [0.93, 2.076, 22.776], [0.958, 7.034, 20.613], [0.929, 8.767, 24.297], [7.928, 0.709, 24.251], [4.358, 8.247, 19.086], [9.749, 0.383, 20.112], [9.678, 9.912, 23.874], [2.681, 3.187, 22.49], [9.681, 3.188, 22.488], [7.927, 8.767, 24.294], [4.434, 3.518, 24.301], [4.283, 9.696, 20.594], [0.959, 9.71, 20.281], [4.516, 7.005, 20.685], [7.988, 7.496, 16.744], [4.427, 0.708, 24.246], [9.681, 8.438, 22.484], [2.68, 8.439, 22.484], [2.416, 5.714, 15.104], [7.93, 7.326, 22.769], [2.628, 5.481, 20.264], [4.559, 4.554, 20.395], [4.43, 7.326, 22.77], [2.682, 4.662, 23.876], [2.674, 3.598, 19.333], [0.931, 5.957, 24.245], [1.092, 7.552, 16.723], [6.244, 5.785, 20.182], [4.527, 8.565, 16.827], [10.198, 5.912, 15.403], [1.037, 8.134, 18.8], [4.131, 4.016, 17.369], [7.931, 3.519, 24.301], [7.936, 7.104, 20.579], [9.678, 5.909, 22.289], [7.525, 9.804, 17.269], [7.931, 2.075, 22.776], [4.395, 1.806, 20.638], [0.93, 3.516, 24.304], [2.673, 0.66, 22.29], [7.856, 9.815, 20.041], [2.68, 5.911, 22.29], [9.676, 0.66, 22.291], [2.687, 0.435, 20.12], [4.43, 8.766, 24.298], [6.178, 0.66, 22.29], [7.866, 3.132, 19.159], [5.379, 10.024, 18.511], [0.927, 0.707, 24.248], [6.182, 5.91, 22.287], [6.183, 3.189, 22.487], [2.679, 9.913, 23.875], [8.986, 0.227, 16.861], [9.66, 9.434, 15.491], [2.91, 6.028, 13.042], [9.891, 9.583, 18.313], [1.0, 2.0, 16.965], [4.066, -0.026, 17.075], [9.731, 7.061, 18.744], [4.572, 8.981, 12.492], [6.189, 7.329, 18.684], [2.57, 0.252, 15.732], [8.945, 2.203, 13.222], [4.589, 3.214, 18.94], [7.553, 7.115, 14.418], [6.102, 7.691, 15.897], [0.721, 1.482, 14.457], [2.932, 2.852, 15.15], [9.49, 4.19, 18.639], [1.15, 9.536, 13.893], [2.759, 7.936, 13.431], [9.208, 1.516, 18.41], [1.257, 4.884, 17.333], [6.32, 5.454, 10.474], [9.168, 7.464, 15.152], [3.517, 1.388, 18.301], [5.339, 6.098, 15.997], [5.35, 0.878, 16.071]]}, "notes_on_the_results": {"known_limit": "Where our DFT code holds a lanthanide's 4f shell in the core, it uses pslibrary's PAW files with an added f projector. That projector was set by agreement with VASP, so a repeat in VASP isn't wholly independent. "}, "run_times": ["melt and quench of 2 cells with the learned potential PET-MAD, 64 runs (170 atoms): 2,063 to 6,745 s each on 4 vCPUs (AMD EPYC, Intel Xeon).", "r²SCAN relaxation in our DFT code, 128 runs (170 atoms): 132 to 729 s each on 16 vCPUs (AMD EPYC, Intel Xeon).", "HSE06 single point in our DFT code, 4 runs (170 atoms): 686 to 1,830 s each on 16 vCPUs (AMD EPYC, Intel Xeon)."]}